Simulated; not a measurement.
{"formula": "LaNiRhSnAs", "space_group": "P4/nmm", "property": "plasma frequency and Fermi velocity", "method": {"name": "r²SCAN", "program": "The DFT code and BoltzTraP2 26.3.1", "known_error": "In our tests on 28 metals, its plasma frequencies missed the measured ones by 13% in the median and were mostly too high, most of all in the magnets Fe and FeSn, at 1.7 and 2.6 times the measured."}, "notes": ["BoltzTraP2 interpolated the bands from 660 irreducible k-points. The sums over the Fermi surface are at 300 K, without spin–orbit coupling. The plasma frequency is Drude's, unscreened. All electrons are taken to have one mean free path λ, which isn't calculated. Correlations that make electrons heavier are left out."], "values": {"plasma_frequency_eV": 4.41, "rms_fermi_velocity_1e5_m_per_s": 5.0, "resistivity_times_mean_free_path_1e-16_ohm_m2": 13.7, "lowest_plasma_frequency_eV": 3.76, "highest_plasma_frequency_eV": 4.7, "resistivity_times_mean_free_path_along_best_axis_1e-16_ohm_m2": 12.4, "resistivity_times_mean_free_path_along_worst_axis_1e-16_ohm_m2": 17.2}, "structure": {"origin_choice": 2, "cell": {"a": 4.321, "c": 10.359}, "sites": [["La", "2c", 0.25, 0.25, 0.222], ["Ni", "2a", 0.75, 0.25, 0], ["Rh", "2c", 0.25, 0.25, 0.6507], ["Sn", "2b", 0.75, 0.25, 0.5], ["As", "2c", 0.25, 0.25, 0.8869]], "relaxed_in": "r²SCAN", "starting_structure": "a calculated one from the Open Quantum Materials Database"}, "ground_state": {"method": "r²SCAN", "program": "dft", "energy_above_hull_meV_per_atom": 63, "magnetic_order": "none"}, "notes_on_the_results": {"notes": ["The plasma frequency is 4.70 eV in the ab plane and 3.76 along c, with a root mean square of 4.41. On their own k-mesh, these sums have 0.58 states per eV and atom at the Fermi level.", "The resistivity times λ is 12.4 × 10⁻¹⁶ Ω m² in the ab plane and 17.2 along c, with a harmonic mean of 13.7."]}, "run_times": {"this_property": ["r²SCAN single point with band energies (10 atoms, 256 k-points, bands at 50 k-points): 24 s on 4 vCPUs (AMD EPYC).", "r²SCAN single point with band energies, 6 runs (10 atoms, 256 k-points): from 8 s (bands at 115 k-points) to 23 s (bands at 320 k-points) on 16 vCPUs (AMD EPYC), summing to 1.9 min.", "BoltzTraP2, band interpolation and Boltzmann transport, 4 runs (10 atoms, 8 bands): from 5 s (50 irreducible k-points) to 8 s (660 irreducible k-points) on 4 vCPUs (AMD EPYC), summing to 23 s.", "Together these used 33 vCPU-minutes."]}}